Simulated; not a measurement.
{"formula": "BaDy2CuO5", "space_group": "Pnma", "property": "the electronic and static permittivities, Born charges and optical vibrations at Γ", "method": {"name": "the dielectric response, starting from the crystal as relaxed in HSE06", "program": "Our DFT code and perhaps", "run_in": "HSE06", "as_run": ["Our DFT code calculated the response to a field by perturbation theory in HSE06, for the relaxed crystal, in its magnetic order and averaged over that order's domains."], "by_quantity": ["birefringence: HSE06, of the electrons alone, at long wavelengths; in size", "refractive index: HSE06, of the electrons alone, at long wavelengths"], "in_general": "Perturbation theory gives the electronic permittivity and, except in most magnets, the Born charges. Where it can't take the ground state's functional, another stands in. Harmonic vibrations give the ions' part. Against measurements, r²SCAN's electronic permittivity was typically 5% off (HSE06's 2%), at worst 31% high or 66% low, and the top frequency 3%. Across 120 crystals, r²SCAN's static permittivity was typically 4% off below 20, and 21% above. Our DFT code gives the electrons' response and force constants. A repeat uses VASP. Our own scripts take slopes where runs give only forces or Berry phases, impose symmetry and sum rules, find the modes, and apply Gonze and Lee's formulas.", "caveats": ["Our PAW files hold the 4f electrons of Dy in the core, as those of a trivalent ion, so its 4f moments and levels are left out unless a method treats that shell by name."]}, "values": {"electronic_permittivity": 4.21, "static_permittivity": null, "refractive_index": 2.051, "birefringence": 0.057, "lowest_optical_vibration_at_Γ_in_cm⁻¹": null, "highest_vibration_at_Γ_without_the_longitudinal_shift_in_cm⁻¹": null, "highest_vibration_at_Γ_with_the_longitudinal_shift_in_cm⁻¹": null}, "structure": {"cell": {"a": 12.139, "b": 5.648, "c": 7.153}, "sites": [["Ba", "4c", 0.0953, 0.25, 0.0687], ["Dy", "4c", 0.2123, 0.25, 0.6146], ["Dy", "4c", 0.4262, 0.25, 0.896], ["Cu", "4c", 0.3397, 0.25, 0.2843], ["O", "4c", 0.4007, 0.25, 0.581], ["O", "8d", 0.0683, 0.5072, 0.6629], ["O", "8d", 0.2279, 0.0047, 0.3546]], "relaxed_in": "HSE06", "starting_structure": "a measured one from the Crystallography Open Database"}, "notes_on_the_results": {"notes": ["Our DFT code calculated the response to a field by perturbation theory in HSE06, for the relaxed crystal, in its magnetic order and averaged over that order's domains.", "Electronic permittivity ε∞, with the ions held: 4.30 along a, 4.25 along b and 4.07 along c, with a mean of 4.21. Well below the gap and above the vibrations, the mean gives a refractive index of 2.051, and the birefringence is 0.057.", "Born charges in e, as means over directions, with their range over an element's sites: Ba +2.79, Dy +3.68 to +3.97, Cu +1.77, O −2.60 to −2.38.", "The run for the vibrations at Γ was stopped at our time limit, so neither they nor the static permittivity are given."]}, "run_times": {"this_calculation": ["Our DFT code, HSE06 DFPT Γ-point phonons with their ground state, unfinished (72 atoms, 4 k-points, spin-polarised): 10 h on 32 vCPUs (AMD EPYC).", "Our DFT code, HSE06 single point (72 atoms, 6 k-points, spin-polarised): 2.9 h on 16 vCPUs (AMD EPYC).", "Our DFT code, HSE06 DFPT permittivity and Born charges with their ground state (72 atoms, 6 k-points, spin-polarised): 8.6 h on 32 vCPUs (AMD EPYC).", "Together these used 641 vCPU-hours."]}}